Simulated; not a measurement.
{"formula": "Ca3V2O3S4", "space_group": "P6_3", "property": "lattice thermal conductivity", "of": {"temperature_K": 600}, "method": {"name": "the phonons' Boltzmann equation with three-phonon, four-phonon and isotope scattering but none by spins, and wave-like tunnelling between branches, on forces from r²SCAN", "program": "The DFT code, phono3py 4.13 and FourPhonon 1.3, with our own scripts for the force constants", "known_error": "In our test of r²SCAN near 300 K on 7 crystals with such strongly damped phonons, it was typically a factor of 1.4 from the measured value, and mostly too low. None of those was a metal or a magnet, or held hydrogen."}, "notes": ["The crystal is taken as perfectly ordered, and any mixing of its elements on one kind of site, as in a solid solution, would usually lower the conductivity, and greatly if their masses differ widely.", "The conductivity is a mean over directions, for the perfect lattice as it is at 0 K, whether or not that survives to this temperature.", "The force constants were fitted to the forces in 58 randomly displaced supercells, without the long-range forces of Born charges, for which the crystal's gap in r²SCAN is too narrow.", "The forces are those of the ferromagnetic state that was calculated, at 0 K. Heat that the spins carry is left out, and so is their scattering of phonons. That scattering would lower the lattice's part, above all where the spins are disordered. In our test at 300 K, MnF₂, MnO and MnTe, and NiO and Fe₂O₃ with a U, came out at 0.7 to 1.4 times their measured conductivities, but Cr₂O₃ at 3.4 times.", "The strongest bonds set the cubic forces' share, which says little of a loosely held atom.", "The carriers' medians are weighted by the heat that each mode carries, and that of the free path needn't be the product of the other two. These medians follow whichever modes still carry the heat, so more scattering can raise them.", "Branches are counted from the lowest at each wavevector.", "The phonons' mesh has 225 wavevectors, and a listed mode's share of the heat is that of all its equivalent wavevectors together. The modes nearest Γ also stand for the longer waves that the mesh misses, so their shares, and those of the lowest frequencies, depend on the mesh. The four-phonon rates are sampled at random, so the lifetime and share of a mode that is scattered mostly that way can be far off.", "Tunnelling between branches is in the conductivity, and is left out of the shares of the heat and of the medians.", "An element's sites are numbered in the order in which the structure lists them.", "The heat capacity and the diffusivity too are the vibrations' alone.", "Wavevectors q are in the reciprocal axes of the conventional cell.", "The remaining notes are on the crystal's structure and ground state.", "r²SCAN can choose the wrong magnetic order, or give one to a crystal that really has none."], "caution": "Some of these results are doubtful; see the notes after them.", "values": {"conductivity_W_per_m_K": 0.99, "conductivity_by_axis_W_per_m_K": {"a": 0.85, "b": 0.85, "c": 1.2}, "isotopically_pure_conductivity_W_per_m_K": 0.99, "conductivity_in_100_nm_grains_W_per_m_K": 0.94, "conductivity_by_axis_within_one_100_nm_grain_W_per_m_K": {"a": 0.81, "b": 0.81, "c": 1.2}, "frequency_below_which_heat_is_carried_in_100_nm_grains_cm-1": {"50%": 53, "90%": 214}, "percent_of_heat_by_the_lowest_three_branches_in_100_nm_grains": 67, "lattice_thermal_diffusivity_mm2_per_s": 0.45, "isochoric_heat_capacity_MJ_per_m3_K": 2.21, "heat_carriers": {"median_free_path_nm": 5.4, "median_speed_km_per_s": 2.3, "median_lifetime_ps": 2.3, "percent_of_heat_capacity_that_carries_half_the_heat": 0.62}, "frequency_below_which_heat_is_carried_cm-1": {"50%": 45, "90%": 194}, "percent_of_heat_by_frequency_cm-1": {"0 to 50": 51, "50 to 100": 28, "100 to 150": 8, "150 to 200": 4, "200 to 250": 3, "250 to 300": 2, "300 to 350": 1, "over 350": 4}, "percent_of_heat_by_branch": {"1": 20, "2": 23, "3": 26, "4": 3, "5": 2, "6": 1, "7 to 72": 24}, "modes_that_carry_the_most_heat": [{"branch": 3, "at": "q = (1/5, 0, 0)", "equivalent_wavevectors": 6, "frequency_cm-1": 43, "speed_km_per_s": 4.8, "lifetime_ps": 4.3, "percent_of_heat": 9.9}, {"branch": 3, "at": "q = (1/5, 0, 1/9)", "equivalent_wavevectors": 12, "frequency_cm-1": 53, "speed_km_per_s": 4.4, "lifetime_ps": 2.4, "percent_of_heat": 7.2}, {"branch": 2, "at": "q = (1/5, 0, 1/9)", "equivalent_wavevectors": 12, "frequency_cm-1": 29, "speed_km_per_s": 2.7, "lifetime_ps": 5.6, "percent_of_heat": 6.7}, {"branch": 3, "at": "q = (0, 0, 1/9)", "equivalent_wavevectors": 2, "frequency_cm-1": 35, "speed_km_per_s": 5.3, "lifetime_ps": 6.6, "percent_of_heat": 4.8}, {"branch": 1, "at": "q = (1/5, 0, 0)", "equivalent_wavevectors": 6, "frequency_cm-1": 17, "speed_km_per_s": 2.6, "lifetime_ps": 6.5, "percent_of_heat": 4.5}, {"branch": 1, "at": "q = (1/5, 0, 1/9)", "equivalent_wavevectors": 12, "frequency_cm-1": 24, "speed_km_per_s": 2.4, "lifetime_ps": 4.1, "percent_of_heat": 3.8}, {"branch": 2, "at": "q = (1/5, 0, 0)", "equivalent_wavevectors": 6, "frequency_cm-1": 22, "speed_km_per_s": 2.3, "lifetime_ps": 6.8, "percent_of_heat": 3.6}, {"branch": 2, "at": "q = (1/5, 0, 2/9)", "equivalent_wavevectors": 12, "frequency_cm-1": 41, "speed_km_per_s": 2.5, "lifetime_ps": 2.6, "percent_of_heat": 2.1}], "heat_capacity_weighted_anharmonic_linewidth_percent_of_frequency": 6.7, "cubic_forces_at_classical_thermal_displacements_percent_of_harmonic": 25, "four_phonon_percent_of_heat_carrying_phonons_scattering": 15, "tunnelling_percent_of_conductivity": 49}, "structure": {"cell": {"a": 9.243, "c": 5.791}, "sites": [["Ca", "6c", 0.0582, 0.3765, 0], ["V", "2a", 0, 0, 0.2825], ["V", "2b", "1/3", "2/3", 0.6271], ["O", "6c", 0.1375, 0.5961, 0.7294], ["S", "2b", "1/3", "2/3", 0.2442], ["S", "6c", 0.0331, 0.2273, 0.5329]], "relaxed_in": "r²SCAN", "starting_structure": "a guess, made by putting other elements into another crystal's structure, and relaxing or resizing it with learned potentials"}, "ground_state": {"method": "r²SCAN", "program": "dft", "energy_above_hull_meV_per_atom": 28, "magnetic_order": "ferromagnetic", "kind_of_order_is_decided_in_this_method": false}, "notes_on_the_results": {"notes": ["The conductivity would be 11% higher without four-phonon scattering, and unchanged in the relaxation-time approximation.", "Our own correction for the longest sound waves, which phono3py's mesh samples poorly, gives 9% of the conductivity.", "The grains' walls are taken to scatter every phonon. The conductivity in grains includes 0.48 W/(m K) of tunnelling, which was calculated again with the walls' scattering added to the modes' widths. The values by axis within one grain include tunnelling.", "Tunnelling isn't calculated again for the mean values without four-phonon scattering and with one isotope of each element, but is held at 0.48 W/(m K).", "By the fitted force constants, the lowest optical mode at Γ is 71 cm⁻¹, moving the atoms mostly along c, with 41% of its kinetic energy on S (38% on S2), 28% on V (23% on V1) and 26% on Ca; and the lowest mode of the waves that double the cell, at M, is 42 cm⁻¹, moving the atoms mostly perpendicular to c, with 33% of its kinetic energy on Ca, 31% on S (27% on S2), 25% on V (17% on V1) and 12% on O. A mode can be low because its atoms are heavy, so these shares needn't show which atom is held most loosely. But a separate calculation by frozen waves gave 42 cm⁻¹ for the lowest optical mode at Γ and 14 cm⁻¹ for the lowest mode of the waves that double the cell. So at least one of the two calculations is off there, and the conductivity may be too.", "At 600 K its phonons are strongly damped. Heat then also shifts their frequencies, which is left out, and can change the value by a third or more.", "In its harmonic spectrum, by frozen waves, a mode at Γ or on the zone's boundary is too soft, beside the calculation's noise, to be sure of its frequency or that it's real.", "The remaining notes are on the crystal's structure and ground state.", "The magnetic order is undecided, since the lowest states are too close to rank with confidence.", "A distortion to a lower symmetry shifts atoms by up to 0.01 Å, which is averaged out in the structure that is given.", "Without a U, the gap in r²SCAN of a compound with moments on an open d shell can be several times too narrow."]}, "run_times": {"this_property": ["Drawing of randomly displaced supercells: 3 s on 4 vCPUs (AMD EPYC).", "r²SCAN single point, 62 runs (spin-polarised): from 1.7 min (72 atoms, 15 k-points) to 13 min (72 atoms, 48 k-points) on 16 vCPUs, summing to 5.4 h.", "phono3py and FourPhonon, phonon Boltzmann transport with three-phonon scattering and randomly sampled four-phonon processes, after a fit of force constants to given forces (24 atoms, 225 three-phonon q-points): 4.2 min on 16 vCPUs (AMD EPYC).", "Together these used 87 vCPU-hours."]}}